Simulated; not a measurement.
{"film": "amorphous In–Ga–Zn oxide (In:Ga:Zn = 3:1:1)", "defect": "one added H", "series": "Added H atoms in amorphous In–Ga–Zn oxide (In:Ga:Zn = 3:1:1), from site to site", "method": "Plane-wave PAW DFT in our DFT code, at the one k-point (¼, ¼, ¼) and at the film's own fixed lattice. r²SCAN found the structures, with the middle of a smooth cutoff at 330 eV in the searches and then at 540 eV. HSE06, DD-PBE0 and HISS are single points at those structures, at 510 eV. DD-PBE0 has 1/ε∞ = 0.26 of exact exchange, by the film's calculated ε∞, and HISS is a double range-separated hybrid. An even number of electrons was relaxed without spin, and then tested for a lower magnetic state in r²SCAN, but in the hybrids only at saddles with a narrow gap. \"HSE06, relaxed\" is no single point, but has each structure converged again in HSE06. At each charge DFT relaxed starting structures about the site, and for a full shell that stayed there a learned potential proposed more. The lowest form at the site was taken, which needn't be the lowest in the cell. Where hops were searched, it then settled, step by step, into any lower minimum that it reaches with its electrons kept, either over less than 0.2 eV or, if that minimum is no hop away, by a way no higher than its lowest hop. Values are for the settled form unless they say otherwise. H was searched throughout one sphere, of radius 3.5 Å about an O, so its forms lie at different places. At +1 it's a hydroxyl. At −1 it was searched as H⁻ on metal, and separately as a hydroxyl beside two electrons that metals trap within 4.2 Å of the H, and a level takes the lower of those in each method unless it says otherwise. That second search mostly began by drawing two metals together as the O between them made way. It had no learned potential, hops or settling, so how fast its form arises is unknown, and charge 0 wasn't started from it. A hop moves an O or H by over 1.5 Å to another site, or changes what an H is bonded to. It keeps any trapped electrons at every minimum and saddle on its way, and in r²SCAN has a barrier back of at least 0.15 eV. Its barrier is r²SCAN's highest saddle over the start, with no zero-point energy or correction for images. Where it has several, those within 0.1 eV of that one were tested too, and some lower ones, as where its prefactor is large. Its rate adds the waiting time over any of them that lengthens the wait by a quarter or more in some method. An untested one may still be the slowest. A rate is along that one way, and counts no time in any minimum but the start. A hop's end may fall further. A single hop may be undone, so these aren't the activation energies of diffusion. Climbing-image nudged elastic bands (NEBs) ran towards the likeliest neighbouring minima. A saddle was sought at each hump, and any that converged was relaxed down both sides, until saddles, or NEBs with no hump, joined the two ends, or a few rounds had run. The lowest hops found are given, with each sort of end in turn. Rates are from harmonic transition-state theory with quantum modes and no thermal expansion, times Skodje and Truhlar's tunnelling factor for a parabolic barrier. A prefactor is one saddle's rate divided by exp(−barrier/kT), so it includes the zero-point energy, which the barrier leaves out. Every method's rate has r²SCAN's prefactor, in which any other mode within 15 cm⁻¹ of zero counts as 15. The modes are the whole cell's, at the lower cutoff. Structures and charges are r²SCAN's. In, Ga and Zn count as bonded to O within 2.65, 2.35 and 2.5 Å, and to H within 2.45, 2.2 and 2.25. A bond to O is broken or made if it passes that by 0.15 Å on both sides. Coordinates are in Å from the O, the vacant site, the H or the middle of two H.", "film's_making": "The film is modelled by 8 cubic, periodic and stoichiometric cells of 168 atoms, with no surface and no hydrogen of their own. A learned potential cooled each from a melt, at 10 K/ps from 1,900 to 700 K, at no pressure. r²SCAN relaxed the cells to zero pressure, though a cube keeps a shear stress of about 1 GPa, and aged them: it put a vacancy (neutral, and +2) or a proton at each O, or a hydride beside each metal atom, relaxed, undid that and relaxed again, and kept any form that was over 0.04 eV lower with no O–O or metal–metal bond. A wider search can still find lower ones. A sputtered or ALD film isn't made so, and its structure may differ.", "known_errors": "At 34 sites r²SCAN's search was repeated with twice the effort and another seed. Of their 50 lowest barriers, 37 stayed within 0.05 eV. The rest moved by a median of 24%, and three several-fold, mostly as the defect began in another form. At the full cutoff and with opposite finite differences, 12 hops' r²SCAN prefactors moved by 0.08 of a decade (root mean square; 20%), but the harmonic approximation itself wasn't tested. Converged again in cells eight times as large, in r²SCAN at the lower cutoff, 61 barriers moved by 0.10 eV (root mean square; 12% of their mean), and most where the defect rearranges the film widely. Nine more had saddles whose filled level lay over r²SCAN's conduction edge or within 0.3 eV of it, and at least four of those ionised. Even with their electrons kept at the defect, the nine fell by 25% on average (17% in HSE06 at those structures), and two by over 75%. At the same structures, 31 r²SCAN barriers differed in VASP by 0.05 eV (root mean square; 6%). Against the RPA at the same structures, 36 barriers of defects with H were on average 12% lower in r²SCAN, and 7 to 8% in HSE06 and DD-PBE0, while HISS's scattered by 12%. For 24 of bare vacancies, the root mean square difference was 5% in HSE06 and DD-PBE0, 10% in r²SCAN and 14% in HISS. ", "lab_check": "We found no measurement of single hops in a film, or of H⁻'s, so only H⁺'s long-range diffusion was tested. For H⁺ in crystalline In₂O₃, HSE06's diffusivity at 450 °C was 6 times the measured one, within our bar of 30 times, but its activation energy was 44% (0.21 eV) too high, which misses our bar of 25%. In amorphous InGaZnO₄, HSE06's diffusivity (a geometric mean of eight cells) was off from four measured ones by a factor of 12 (from the logarithms' root mean square), within the bar of 30, being about 12 times too low at 100 °C and 19 times too high at 400. Its activation energy was 54% (0.44 eV) over the slope through those four, which misses the bar of 25%, and the other methods' were 46 to 68% over. The search was widened after the first comparison, in which HSE06 had a factor of 14 and 61%. The four are from one study, by way of a later paper's figure, of films rich in H whose ratio we took to be 1:1:1, and don't lie on one line: deuterium's slope up to 200 °C is 0.89 eV, and H's from 300 °C is 1.29. In crystalline ZnO, where we set no bar as measured slopes disagree, HSE06's diffusivity at 300 °C was about 85 times two measured ones, which traps may lower. Models of films' anneals and transistors' drift that were built on like calculations have missed their tests against measurements.", "cell": {"atoms": "In42 Ga14 Zn14 O98", "side_Å": 13.01, "film's_density_g/cm³": 6.27}, "site": "cell 4, site 93, an O that was chosen at random, apart from its cell's others", "charges": [{"charge": "+1", "start": {"hydrogen_is": "a hydroxyl", "hydrogen": [{"nearest_O_Å": 1.009, "next_O_Å": 1.69, "between_those_O_Å": 2.7, "nearest_O's_metals": "In at 2.20 Å (5 O), In at 2.21 Å (6 O), In at 2.38 Å (6 O)", "Bader_charge_e": 0.63}]}, "search": "32 relaxations at neighbouring places, 67 NEBs and 84 saddles", "hops": [{"hop": "the proton moves to another O", "saddles_on_the_way": 2, "H_moves_Å": [3.46], "film's_change": {"furthest_move": "In by 0.40 Å"}, "saddle": {"its_unstable_mode_moves_most": "H", "hydrogen": [{"nearest_O_Å": 1.159, "next_O_Å": 1.27, "between_those_O_Å": 2.38, "nearest_O's_metals": "In at 2.10 Å (4 O), In at 2.16 Å (6 O), In at 2.37 Å (6 O)", "Bader_charge_e": 0.6}], "atoms_within_3.5_Å_of_the_moving_H_xyz": "H 0.00 0.00 0.00; O 1.05 -0.45 -0.21; O -0.83 0.91 0.33; In 0.78 1.82 -0.82; In 0.71 -1.59 1.53; O -1.24 -2.06 1.31; O -0.62 1.27 -2.35; In -2.35 0.81 -1.19; In -0.66 1.62 2.33; O 0.55 -0.06 2.94; O 1.19 2.44 1.50; O -2.19 -1.52 -1.65; In 2.45 -1.25 -1.64; O 2.63 1.27 -1.89", "imaginary_wavenumber_cm⁻¹": 794}, "end": {"hydrogen_is": "a hydroxyl", "hydrogen": [{"nearest_O_Å": 0.984, "next_O_Å": 1.88, "between_those_O_Å": 2.84, "nearest_O's_metals": "In at 2.16 Å (6 O), In at 2.24 Å (6 O), In at 2.26 Å (6 O)", "Bader_charge_e": 0.59}]}, "end_over_the_start_eV": {"r²SCAN": 0.45, "HSE06": 0.46, "DD-PBE0": 0.45, "HISS": 0.42, "HSE06, relaxed": 0.46}, "barrier_eV": {"r²SCAN": 0.95, "HSE06": 1.0, "DD-PBE0": 1.01, "HISS": 1.06, "HSE06, relaxed": 1.0}, "barrier's_range_across_methods": {"eV": 0.11, "percent_of_their_mean": 11}, "zero-point_change_eV": -0.12, "rates": {"100 °C": {"prefactor_THz": 310.0, "log10_of_the_rate_per_second": {"r²SCAN": 1.7, "HSE06": 1.0, "DD-PBE0": 0.9, "HISS": 0.2, "HSE06, relaxed": 0.9}, "range_in_decades": 1.5, "H's_rate_over_D's": 3.7}, "250 °C": {"prefactor_THz": 110.0, "log10_of_the_rate_per_second": {"r²SCAN": 4.9, "HSE06": 4.4, "DD-PBE0": 4.3, "HISS": 3.9, "HSE06, relaxed": 4.4}, "range_in_decades": 1.1, "H's_rate_over_D's": 2.5}, "400 °C": {"prefactor_THz": 63.0, "log10_of_the_rate_per_second": {"r²SCAN": 6.7, "HSE06": 6.3, "DD-PBE0": 6.3, "HISS": 5.9, "HSE06, relaxed": 6.3}, "range_in_decades": 0.8, "H's_rate_over_D's": 2.1}}}, {"hop": "the proton moves to another O", "saddles_on_the_way": 2, "H_moves_Å": [3.98], "film's_change": {"furthest_move": "O by 0.44 Å"}, "saddle": {"its_unstable_mode_moves_most": "H", "hydrogen": [{"nearest_O_Å": 0.966, "next_O_Å": 2.29, "between_those_O_Å": 3.01, "nearest_O's_metals": "In at 2.05 Å (5 O), In at 2.23 Å (6 O)", "Bader_charge_e": 0.57}], "atoms_within_3.5_Å_of_the_moving_H_xyz": "H 0.00 0.00 0.00; O -0.85 -0.45 -0.08; O 0.55 1.92 1.12; In 0.84 0.16 2.16; In -1.73 0.49 -1.67; O 2.55 -0.31 0.56; In -2.47 -0.77 1.42; O -1.00 -0.60 2.89; O 0.74 -3.00 -0.57; O 2.03 -0.68 -2.32; Ga -0.67 3.10 0.39; Ga 3.00 0.38 -1.13; O 1.43 -1.81 2.39; O -1.79 2.65 -1.00; O -1.42 -1.52 -2.65; O -2.81 1.43 1.31", "imaginary_wavenumber_cm⁻¹": 498}, "end": {"hydrogen_is": "a hydroxyl", "hydrogen": [{"nearest_O_Å": 0.979, "next_O_Å": 1.87, "between_those_O_Å": 2.74, "nearest_O's_metals": "In at 2.12 Å (5 O), In at 2.31 Å (6 O)", "Bader_charge_e": 0.58}]}, "end_over_the_start_eV": {"r²SCAN": 0.25, "HSE06": 0.23, "DD-PBE0": 0.22, "HISS": 0.16, "HSE06, relaxed": 0.23}, "barrier_eV": {"r²SCAN": 1.07, "HSE06": 1.1, "DD-PBE0": 1.1, "HISS": 1.12, "HSE06, relaxed": 1.1}, "barrier's_range_across_methods": {"eV": 0.04, "percent_of_their_mean": 4}, "zero-point_change_eV": -0.04, "rates": {"100 °C": {"prefactor_THz": 95.0, "log10_of_the_rate_per_second": {"r²SCAN": -0.5, "HSE06": -0.9, "DD-PBE0": -0.9, "HISS": -1.1, "HSE06, relaxed": -0.9}, "range_in_decades": 0.6, "H's_rate_over_D's": 1.4}, "250 °C": {"prefactor_THz": 93.0, "log10_of_the_rate_per_second": {"r²SCAN": 3.6, "HSE06": 3.4, "DD-PBE0": 3.4, "HISS": 3.2, "HSE06, relaxed": 3.4}, "range_in_decades": 0.4, "H's_rate_over_D's": 1.3}, "400 °C": {"prefactor_THz": 97.0, "log10_of_the_rate_per_second": {"r²SCAN": 5.9, "HSE06": 5.8, "DD-PBE0": 5.8, "HISS": 5.6, "HSE06, relaxed": 5.8}, "range_in_decades": 0.3, "H's_rate_over_D's": 1.3}}}, {"hop": "the proton moves to another O", "saddles_on_the_way": 2, "at_the_highest": "H turns on its O", "H_moves_Å": [3.58], "film's_change": {"furthest_move": "O by 1.96 Å", "move_over_0.5_Å": "2 O", "bonds_broken": "1 In–O and 1 Zn–O"}, "saddle": {"its_unstable_mode_moves_most": "H", "hydrogen": [{"nearest_O_Å": 0.966, "next_O_Å": 2.37, "between_those_O_Å": 2.59, "nearest_O's_metals": "In at 2.06 Å (5 O), In at 2.09 Å (6 O)", "Bader_charge_e": 0.56}], "atoms_within_3.5_Å_of_the_moving_H_xyz": "H 0.00 0.00 0.00; O 0.38 0.83 0.32; O 0.63 0.46 -2.23; O -1.04 -1.95 -0.87; In 2.19 0.75 -0.73; In 0.06 0.87 2.35; In -1.32 -0.32 -2.20; O -2.54 0.52 -0.62; In -2.52 -1.12 0.74; O 2.45 -1.41 -0.84; O -1.75 -0.04 2.44; O 1.78 -0.26 2.56; In 0.99 -2.98 -1.11; O -1.04 2.84 1.48", "imaginary_wavenumber_cm⁻¹": 210}, "end": {"hydrogen_is": "a hydroxyl", "hydrogen": [{"nearest_O_Å": 0.975, "next_O_Å": 2.28, "between_those_O_Å": 2.68, "nearest_O's_metals": "In at 2.10 Å (5 O), In at 2.19 Å (6 O)", "Bader_charge_e": 0.59}]}, "end_over_the_start_eV": {"r²SCAN": 0.84, "HSE06": 0.89, "DD-PBE0": 0.89, "HISS": 0.92, "HSE06, relaxed": 0.88}, "barrier_eV": {"r²SCAN": 1.09, "HSE06": 1.1, "DD-PBE0": 1.1, "HISS": 1.1, "HSE06, relaxed": 1.11}, "barrier's_range_across_methods": {"eV": 0.02, "percent_of_their_mean": 1}, "zero-point_change_eV": -0.01, "rates": {"100 °C": {"prefactor_THz": 7.2, "log10_of_the_rate_per_second": {"r²SCAN": -1.9, "HSE06": -2.0, "DD-PBE0": -2.1, "HISS": -2.0, "HSE06, relaxed": -2.1}, "range_in_decades": 0.2, "H's_rate_over_D's": 1.0}, "250 °C": {"prefactor_THz": 8.3, "log10_of_the_rate_per_second": {"r²SCAN": 2.4, "HSE06": 2.3, "DD-PBE0": 2.3, "HISS": 2.3, "HSE06, relaxed": 2.2}, "range_in_decades": 0.2, "H's_rate_over_D's": 1.0}, "400 °C": {"prefactor_THz": 9.3, "log10_of_the_rate_per_second": {"r²SCAN": 4.8, "HSE06": 4.7, "DD-PBE0": 4.7, "HISS": 4.7, "HSE06, relaxed": 4.7}, "range_in_decades": 0.1, "H's_rate_over_D's": 1.0}}}], "notes": ["It also shifts to and from a neighbouring place, over less than 0.2 eV and with too low a barrier back to count as a hop."]}, {"charge": "−1", "start": {"hydrogen_is": "H on metal", "hydrogen": [{"nearest_O_Å": 2.336, "its_metals": "Ga at 1.56 Å (3 O), Ga at 2.12 Å (4 O)", "Bader_charge_e": -0.41}]}, "search": "22 relaxations at neighbouring places, 12 NEBs and 18 saddles", "ionising": "It can give electrons to the conduction band, as it becomes a hydroxyl. In r²SCAN the lowest such way found has its top 0.74 eV over the start. That is only an upper bound, and has no rate, since the band lies well over its true edge at this k-point. That way is lower than any hop that was found at this charge, so in r²SCAN it would probably ionise first.", "hops": [{"hop": "H moves among the metals", "saddles_on_the_way": 1, "H_moves_Å": [2.6], "film's_change": {"furthest_move": "Ga by 0.90 Å", "move_over_0.5_Å": "1 Ga and 1 O", "bonds_made": "1 Ga–O"}, "saddle": {"its_unstable_mode_moves_most": "H", "hydrogen": [{"nearest_O_Å": 2.41, "its_metals": "In at 1.89 Å (6 O)", "Bader_charge_e": -0.44}], "atoms_within_3.5_Å_of_the_moving_H_xyz": "H 0.00 0.00 0.00; In 0.69 -1.68 0.52; Ga -0.41 1.00 1.96; O 1.05 0.00 2.17; O -0.89 2.14 -0.88; O -1.81 -1.69 -0.49; O 0.78 -2.10 -1.69; In 2.13 -0.27 -1.91; In -0.92 -1.21 -2.54; O 2.86 -0.89 -0.05; O 2.35 1.63 -0.91; O 0.46 0.45 -2.99; In 2.72 0.86 1.25; O -0.60 -2.25 2.16; Zn 0.86 2.91 -1.29; O -0.43 2.79 1.75; O -2.00 0.57 2.80", "imaginary_wavenumber_cm⁻¹": 316}, "end": {"hydrogen_is": "H on metal", "hydrogen": [{"nearest_O_Å": 2.479, "its_metals": "In at 1.85 Å (7 O), In at 2.02 Å (5 O)", "Bader_charge_e": -0.43}]}, "end_over_the_start_eV": {"r²SCAN": 0.54, "HSE06": 0.61, "DD-PBE0": 0.62, "HISS": 0.8, "HSE06, relaxed": 0.61}, "barrier_eV": {"r²SCAN": 0.92, "HSE06": 0.98, "DD-PBE0": 1.0, "HISS": 1.19, "HSE06, relaxed": 0.98}, "barrier's_range_across_methods": {"eV": 0.27, "percent_of_their_mean": 27}, "zero-point_change_eV": -0.11, "rates": {"100 °C": {"prefactor_THz": 170.0, "log10_of_the_rate_per_second": {"r²SCAN": 1.8, "HSE06": 1.0, "DD-PBE0": 0.8, "HISS": -1.8, "HSE06, relaxed": 1.0}, "range_in_decades": 3.6, "H's_rate_over_D's": 1.8}, "250 °C": {"prefactor_THz": 94.0, "log10_of_the_rate_per_second": {"r²SCAN": 5.1, "HSE06": 4.5, "DD-PBE0": 4.4, "HISS": 2.5, "HSE06, relaxed": 4.5}, "range_in_decades": 2.6, "H's_rate_over_D's": 1.5}, "400 °C": {"prefactor_THz": 71.0, "log10_of_the_rate_per_second": {"r²SCAN": 7.0, "HSE06": 6.5, "DD-PBE0": 6.4, "HISS": 5.0, "HSE06, relaxed": 6.5}, "range_in_decades": 2.0, "H's_rate_over_D's": 1.4}}}, {"hop": "H moves among the metals", "saddles_on_the_way": 1, "H_moves_Å": [3.14], "film's_change": {"furthest_move": "O by 1.70 Å", "move_over_0.5_Å": "3 O and 1 Ga", "bonds_broken": "1 In–O and 1 Ga–O", "bonds_made": "1 In–O and 1 Ga–O"}, "saddle": {"its_unstable_mode_moves_most": "H", "hydrogen": [{"nearest_O_Å": 2.046, "its_metals": "Ga at 1.56 Å (3 O), In at 2.14 Å (5 O)", "Bader_charge_e": -0.38}], "atoms_within_3.5_Å_of_the_moving_H_xyz": "H 0.00 0.00 0.00; Ga -1.38 0.57 -0.46; O 1.05 -0.31 -1.73; In 0.00 -0.03 2.14; O 1.76 -0.69 1.19; O -1.84 0.67 1.41; O -2.00 -0.52 -1.83; O 0.38 2.25 1.81; In -0.13 -1.97 -2.18; O -1.65 2.37 -0.65; O -0.25 -2.94 -0.32; In 2.97 -0.35 -0.65; Zn 1.35 -2.68 0.70; O -0.06 -2.23 2.42; Ga 1.75 2.79 0.76; O 2.95 1.69 0.06", "imaginary_wavenumber_cm⁻¹": 90}, "end": {"hydrogen_is": "H on metal", "hydrogen": [{"nearest_O_Å": 2.391, "its_metals": "Ga at 1.60 Å (3 O), In at 2.16 Å (5 O)", "Bader_charge_e": -0.45}]}, "end_over_the_start_eV": {"r²SCAN": 0.65, "HSE06": 0.65, "DD-PBE0": 0.65, "HISS": 0.67, "HSE06, relaxed": 0.65}, "barrier_eV": {"r²SCAN": 1.11, "HSE06": 1.11, "DD-PBE0": 1.11, "HISS": 1.14, "HSE06, relaxed": 1.13}, "barrier's_range_across_methods": {"eV": 0.03, "percent_of_their_mean": 3}, "zero-point_change_eV": 0.0, "rates": {"100 °C": {"prefactor_THz": 1.2, "log10_of_the_rate_per_second": {"r²SCAN": -2.9, "HSE06": -2.9, "DD-PBE0": -2.9, "HISS": -3.4, "HSE06, relaxed": -3.1}, "range_in_decades": 0.5, "H's_rate_over_D's": 1.0}, "250 °C": {"prefactor_THz": 1.3, "log10_of_the_rate_per_second": {"r²SCAN": 1.4, "HSE06": 1.4, "DD-PBE0": 1.4, "HISS": 1.1, "HSE06, relaxed": 1.3}, "range_in_decades": 0.3, "H's_rate_over_D's": 1.1}, "400 °C": {"prefactor_THz": 1.4, "log10_of_the_rate_per_second": {"r²SCAN": 3.8, "HSE06": 3.8, "DD-PBE0": 3.8, "HISS": 3.6, "HSE06, relaxed": 3.7}, "range_in_decades": 0.3, "H's_rate_over_D's": 1.1}}}]}], "note_on_the_runs": "A run of rough relaxations has up to four, with the time of all and the steps of the longest.", "run_times": ["rough r²SCAN relaxations of a search, in our DFT code, 15 runs (169 atoms): 144 to 725 s each on 8 vCPUs (AMD EPYC).", "rough r²SCAN bands, with their saddles and descents, in our DFT code, 79 runs (169 atoms): 102 to 2,049 s each on 8 vCPUs (AMD EPYC, Intel Xeon).", "r²SCAN saddle search and single point, in our DFT code, 6 runs (169 atoms): 203 to 347 s each on 8 vCPUs (AMD EPYC, Intel Xeon).", "single points in HSE06, DD-PBE0, HISS, with the search for lower states, in our DFT code, 10 runs (169 atoms): 904 to 1,403 s each on 16 vCPUs (AMD EPYC, Intel Xeon).", "HSE06 saddle search and single point, in our DFT code, 5 runs (169 atoms): 733 to 1,061 s each on 16 vCPUs (AMD EPYC).", "r²SCAN relaxation and single point, in our DFT code, 5 runs (169 atoms): 162 to 258 s each on 8 vCPUs (AMD EPYC, Intel Xeon).", "HSE06 relaxation and single point, in our DFT code, 5 runs (169 atoms): 400 to 764 s each on 16 vCPUs (AMD EPYC, Intel Xeon).", "the whole cell's rough r²SCAN force constants, by finite differences, in our DFT code, 7 runs (169 atoms): 149 to 204 s each on one H200."]}